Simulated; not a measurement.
{"formula": "Pb5Zr2Ti3O15", "space_group": "Pmm2", "property": "refractive index and optical absorption", "method": {"name": "r²SCAN by independent particles, moved to HSE06's gap, without excitons, local fields, phonons or spin–orbit coupling", "program": "dft", "known_error": "In our tests on 54 crystals with direct gaps over 1.2 eV, it missed the refractive index measured below the gap by 3% on average, while Abbe numbers were about a quarter too high, and absorption near the edge was often only half the measured."}, "notes": ["If p, d or f levels of Pb form a band edge, spin–orbit coupling mixes them, which can brighten a weak or forbidden transition, though not one that parity forbids, and can shrink the spread between polarisations.", "The onsets share the error of HSE06's gap. In our tests on 25 oxides of early transition metals to which it gave 2 to 4 eV, HSE06 missed the measured gap, mostly an edge of absorption, by 0.4 eV on average, and was usually too wide.", "Coordinates of k are in the reciprocal axes of the conventional cell.", "The remaining notes are on the crystal's structure and ground state.", "The gap in r²SCAN is typically 20 to 30% too narrow, by our tests."], "structure": {"cell": {"a": 3.986, "b": 19.749, "c": 4.356}, "sites": [["Pb", "1a", 0, 0, 0], ["Pb", "2g", 0, 0.2096, -0.0001], ["Pb", "2g", 0, 0.4034, -0.0016], ["Zr", "2h", 0.5, 0.1049, 0.4406], ["Ti", "1d", 0.5, 0.5, 0.447], ["Ti", "2h", 0.5, 0.3066, 0.4475], ["O", "1b", 0, 0.5, 0.3573], ["O", "1c", 0.5, 0, 0.3588], ["O", "1d", 0.5, 0.5, 0.8467], ["O", "2g", 0, 0.1051, 0.3404], ["O", "2g", 0, 0.3064, 0.3561], ["O", "2h", 0.5, 0.1039, 0.89], ["O", "2h", 0.5, 0.2108, 0.3495], ["O", "2h", 0.5, 0.3062, 0.8479], ["O", "2h", 0.5, 0.4034, 0.3455]], "relaxed_in": "r²SCAN", "starting_structure": "a calculated one from the Materials Project"}, "values": {"refractive_index_at_long_wavelengths": 2.33, "electronic_permittivity": 5.41, "refractive_index_at_589_nm": 2.41, "refractive_index_at_589_nm_by_polarisation": {"along a": 2.4, "along b": 2.42, "along c": 2.41}, "birefringence_at_long_wavelengths": 0.013, "birefringence_at_589_nm": 0.015, "abbe_number": 23, "onset_of_direct_absorption_at_1_per_μm_eV": 4.01, "onset_above_band_gap_eV": 0.65, "onset_of_direct_absorption_at_10_per_μm_eV": 4.51, "direct_absorption_at_589_nm_per_μm": 0, "efficiency_of_an_ideal_solar_cell_0.5_μm_thick_by_direct_absorption_percent": 0.0}, "measured": ["Measured on PbZr0.4Ti0.6O3 (alloy, P4mm): refractive index 2.5 (film, at 800 nm, ellipsometry)."], "ground_state": {"method": "r²SCAN", "program": "dft", "energy_above_hull_meV_per_atom": 27, "magnetic_order": "none"}, "notes_on_the_results": {"notes": ["Every transition is moved up by 0.93 eV, which makes the least direct gap 3.39 eV, as in HSE06. The band gap in HSE06 is 3.35 eV, and without phonons nothing is absorbed between the two.", "The transition across r²SCAN's least direct gap, at the zone-boundary point k = (0, 0.5, 0), is forbidden or nearly so: its Kane energy 2|p|²/m is under 0.01 eV. The first transition at that point whose mean Kane energy is 1 eV or more lies 0.94 eV higher.", "Direct absorption that is under 1 per μm, but can still matter in a thick piece, begins at the least direct gap of 3.39 eV.", "Some polarisation reaches 1 per μm at 3.97 eV, and at 4.32 eV all of them do, a spread of 0.36 eV. By axis, it is first reached at 3.97 eV along a, 4.06 eV along b and 4.32 eV along c. In between, the strongest absorption falls back to 1.3 per μm, at 4.09 eV.", "Up to 10 eV, the mean ε₂, smoothed, has a peak of 9.9 at 8.0 eV.", "Spin–orbit coupling, which is left out, narrows the band gap by 0.24 eV, but hardly changes the least direct one."]}, "run_times": {"this_property": ["HSE06 single point with band energies (25 atoms, 30 k-points, bands at 5 k-points): 51 s on 16 vCPUs (AMD EPYC).", "r²SCAN single point with independent-particle optics, 2 runs (25 atoms, 50 k-points): 57 s (1 k-point for the optics, 61 empty bands) and 17 min (99 empty bands) on 4 vCPUs (Intel Xeon 6975P-C).", "Together these used 84 vCPU-minutes."]}}